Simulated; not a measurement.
{"formula": "Ba4Nd2Cd3Se10", "space_group": "Cmc2_1", "property": "Bader charges", "method": {"name": "r²SCAN+rVV10, with Bader's analysis of the density", "program": "our DFT code", "known_error": "In our tests on ten compounds of lanthanides with 4f in the core, our DFT code's charge on the lanthanide was 0.03 to 0.08 e higher than VASP's, and no other element's differed by more."}, "notes": ["Sites are numbered by element in the order of the structure's list, and are given only where an element's atoms differ by 0.05 e or more.", "A Bader charge is not an oxidation state: in a salt it's usually smaller, and in an alloy it also counts how the atoms share the space.", "Our own script averages the atoms' charges, and gives any maximum of the density on a bond between two like atoms of a non-metal or metalloid to those atoms.", "The remaining notes are on the crystal's structure and ground state.", "Nd is calculated as trivalent, with its 4f electrons held in the core, so their moment and levels are left out. Its PAW file is pslibrary's, regenerated with an added f projector that was set by agreement with VASP.", "The gap in r²SCAN+rVV10 is typically 20 to 30% too narrow, by our tests."], "structure": {"cell": {"a": 4.359, "b": 18.83, "c": 27.627}, "sites": [["Ba", "4a", 0, 0.0754, 0], ["Ba", "4a", 0, 0.0949, 0.181], ["Ba", "4a", 0, 0.3353, 0.2355], ["Ba", "4a", 0, 0.3337, 0.9509], ["Nd", "4a", 0, 0.0037, 0.3416], ["Nd", "4a", 0, 0.4163, 0.0962], ["Cd", "4a", 0, 0.2845, 0.5734], ["Cd", "4a", 0, 0.3417, 0.8029], ["Cd", "4a", 0, 0.3503, 0.3875], ["Se", "4a", 0, 0.0793, 0.6676], ["Se", "4a", 0, 0.0938, 0.5232], ["Se", "4a", 0, 0.1556, 0.8328], ["Se", "4a", 0, 0.1596, 0.3597], ["Se", "4a", 0, 0.2606, 0.1123], ["Se", "4a", 0, 0.2886, 0.7185], ["Se", "4a", 0, 0.2932, 0.4741], ["Se", "4a", 0, 0.4281, 0.5898], ["Se", "4a", 0, 0.4835, 0.7709], ["Se", "4a", 0, 0.4907, 0.4164]], "relaxed_in": "r²SCAN+rVV10", "starting_structure": "a calculated one from the Materials Project"}, "values": {"mean_charges_e": {"Ba": 1.46, "Nd": 1.88, "Cd": 0.76, "Se": -1.19}, "charges_of_unlike_sites_e": {"Se1": -1.31, "Se2": -1.34, "Se3": -1.08, "Se4": -1.11, "Se5": -0.98, "Se6": -1.13, "Se7": -1.16, "Se8": -1.28, "Se9": -1.24, "Se10": -1.26}, "mean_basin_volumes_Å3": {"Ba": 27.4, "Nd": 20.0, "Cd": 20.7, "Se": 35.5}}, "ground_state": {"method": "r²SCAN+rVV10", "program": "our DFT code", "energy_above_hull_meV_per_atom": 6, "magnetic_order_without_4f_moments": "none"}, "run_times": {"this_property": ["Our DFT code, r²SCAN+rVV10 single point with Bader charges (38 atoms, 40 k-points): 2.2 min on 16 vCPUs (Intel Xeon)."]}}